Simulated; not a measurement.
{"formula": "YScPt2Ga2", "space_group": "P-3m1", "property": "electric field gradients and quadrupole couplings", "method": {"name": "r²SCAN", "program": "dft", "known_error": "These runs use's own PAW data, which differ from the ground state's."}, "notes": ["The gradients are for atoms at rest. Vzz is the tensor's principal value of largest size. A coupling is the size of eQVzz/h, for the isotope's tabulated quadrupole moment Q (Stone, IAEA, INDC(NDS)-0833, 2021).", "Spin–orbit coupling is left out, which can move the gradients at and beside Pt. In our tests it moved some heavy elements' by next to nothing, and Bi's in Bi₂Se₃ by over half.", "We haven't compared a gradient at Pt with measurement, so the known error doesn't cover it."], "caution": "Some of these results are doubtful; see the notes after them.", "structure": {"cell": {"a": 4.396, "c": 6.639}, "sites": [["Y", "1a", 0, 0, 0], ["Sc", "1b", 0, 0, 0.5], ["Pt", "2d", "1/3", "2/3", 0.2801], ["Ga", "2d", "1/3", "2/3", 0.7156]], "relaxed_in": "r²SCAN", "starting_structure": "a calculated one from the Alexandria database"}, "values": {"sites": {"Y": {"Vzz_1e21_V_per_m2": -2.82, "asymmetry": 0.0}, "Sc": {"Vzz_1e21_V_per_m2": 0.52, "asymmetry": 0.0, "isotope": "45Sc", "quadrupole_coupling_size_MHz": 2.76, "highest_NQR_line_MHz": 0.591}, "Pt": {"Vzz_1e21_V_per_m2": 39.5, "asymmetry": 0.0, "Vzz_axis": "along c"}, "Ga": {"Vzz_1e21_V_per_m2": 15.1, "asymmetry": 0.0, "isotope": "69Ga", "quadrupole_coupling_size_MHz": 62.3, "highest_NQR_line_MHz": 31.1}}}, "ground_state": {"method": "r²SCAN", "program": "dft", "energy_above_hull_meV_per_atom": 13, "magnetic_order": "none"}, "notes_on_the_results": {"notes": ["By Löwdin's projections in the DFT code, Pt's d orbitals hold 8.98 electrons, and dxy + dx²−y² − (dxz + dyz)/2 − dz² is −0.07, with z along the axis of Vzz. These counts move charge from anions to cations, so they compare only between sites with like neighbours, and to about 0.03 electron. A positive imbalance makes Vzz more positive, but uneven p orbitals, which aren't counted, often outweigh it.", "The gradient at Pt is what is left of large parts that cancel.", "At Y, Sc and Ga, a coarser mesh of k-points may change the gradient by up to a quarter, or by 0.04 × 10²¹ V/m² where it is small."]}, "run_times": {"this_property": ["r²SCAN single point with electric field gradients (6 atoms, 4,500 k-points): 33 s on 4 vCPUs (Intel Xeon).", "r²SCAN single point with electric field gradients on a coarser k-mesh as a check (6 atoms, 2,250 k-points): 19 s on 4 vCPUs (Intel Xeon).", "r²SCAN single point (6 atoms, 972 k-points): 19 s on 4 vCPUs (AMD EPYC).", "Together these used 4.7 vCPU-minutes."]}}